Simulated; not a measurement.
{"formula": "C18H18Br2N2", "space_group": "P2_1/c", "property": "point defect", "of": {"defect": "S on N's site"}, "method": {"name": "HSE06 supercell at one k-point, with the atoms held where r²SCAN+rVV10 left them after a search in PBEsol, and corrected for its size", "program": "VASP 6.6.1, with our DFT code for the band gap and the permittivities, and pydefect 0.10.1 for the correction"}, "notes": ["Charges from +1 to −1 were calculated, in a supercell of 160 atoms whose images lie 12.4 Å apart. There, at one mean-value k-point, away from Γ, VASP relaxed eleven defect structures with PBEsol, and then, with r²SCAN+rVV10, the best at each charge that the defect held. A relaxation stops, often at its first step in the second functional, once it is predicted to gain under 4 meV more in the first or 8 meV in the second, and that gain is counted. One that runs out of steps may have up to 50 meV left. The size correction (after Kumagai and Oba) uses a static permittivity taken as 2.7 to 4.0 by axis. In our DFT code's perturbation theory with r²SCAN a polar vibration is too near zero in frequency to fix the permittivity, and that vibration is taken as real and very soft.", "Only the nearest neighbours are listed, so longer bonds may be left out.", "The remaining notes are on the crystal's structure and ground state.", "In a crystal of molecules, the gap in r²SCAN+rVV10 was typically 35 to 45% narrower than by G₀W₀ in our tests."], "caution": "Some of these results are doubtful; see the notes after them.", "structure": {"cell": {"a": 11.136, "b": 9.302, "c": 8.221, "beta": 98.41}, "sites": [["C", "4e", 0.0049, 0.1863, 0.4483], ["C", "4e", 0.0099, 0.0305, 0.2155], ["C", "4e", 0.0559, 0.6169, 0.1899], ["C", "4e", 0.1301, 0.1745, 0.4892], ["C", "4e", 0.1346, 0.0169, 0.2541], ["C", "4e", 0.1866, 0.638, 0.2363], ["C", "4e", 0.193, 0.0906, 0.3905], ["C", "4e", 0.3699, 0.6312, 0.4157], ["C", "4e", 0.433, 0.0105, 0.9675], ["H", "4e", 0.039, 0.0264, 0.8885], ["H", "4e", 0.0463, 0.7514, 0.9766], ["H", "4e", 0.1853, 0.5474, 0.6776], ["H", "4e", 0.1775, 0.2293, 0.596], ["H", "4e", 0.2353, 0.6827, 0.1406], ["H", "4e", 0.3879, 0.7073, 0.5184], ["H", "4e", 0.3868, 0.0607, 0.0617], ["H", "4e", 0.4076, 0.6782, 0.311], ["H", "4e", 0.4224, 0.0838, 0.862], ["N", "4e", 0.2401, 0.6097, 0.3803], ["Br", "4e", 0.3646, 0.0757, 0.4434]], "relaxed_in": "r²SCAN+rVV10", "starting_structure": "a measured one from the Crystallography Open Database"}, "values": {"host_band_gap_eV": 4.16, "stable_charges": [1, 0, -1], "transition_levels": [{"charges": "+1/0", "above_valence_band_eV": 1.41, "below_conduction_band_eV": 2.74}, {"charges": "0/-1", "above_valence_band_eV": 4.11, "below_conduction_band_eV": 0.05}]}, "ground_state": {"method": "r²SCAN+rVV10", "program": "our DFT code", "energy_above_hull_meV_per_atom": 255, "magnetic_order": "none"}, "notes_on_the_results": {"notes": ["VASP then ran HSE06 on three of the defect's structures and on the perfect cell, with the atoms held. Those are the states that were stable in r²SCAN or might become so, and the hybrid hasn't tested any other charge. The valence-band top is the perfect cell's highest level, moved by r²SCAN's step from its k-point to the true top, and the gap of 4.2 eV is HSE06's by our DFT code.", "As the Fermi level rises through the gap, the defect's charge goes from +1 to 0, then −1. (+1/0) lies 1.41 eV above the valence-band top and 2.74 eV below the conduction-band bottom. (0/−1) lies 4.11 eV above the valence-band top and 0.05 eV below the conduction-band bottom.", "Counting from the valence-band top, the study from r²SCAN+rVV10's energies, in the same gap, has (+1/0) at 1.37 eV; (0/−1) at 3.95 eV.", "At a charge of +1, it has 2 C at 1.65 to 1.80 Å, where N had 2 C at 1.27 to 1.45 Å, and lies 0.3 Å off the site. At a charge of 0, with one unpaired electron and 34% of the atoms' spin on one C, it has 2 C at 1.70 to 1.81 Å, where N had 2 C at 1.27 to 1.45 Å, and lies 0.7 Å off the site. At a charge of −1, it has 2 C at 1.73 to 1.79 Å, where N had 2 C at 1.27 to 1.45 Å, and lies 0.8 Å off the site.", "The level (0/−1) lies so near the conduction-band bottom that the charge −1 may not be stable. HSE06 often makes so wide a gap too narrow, by a few tenths of an eV or, in the widest, by over 2 eV, so levels may lie further from one edge or both than is given, and one just inside the true gap may be missed."], "on_the_method": {"known_error": "Twenty donors' levels were 0.13 eV from measured ones on average, but the eight deeper than 0.1 eV were 0.3 off and the worst 1.2."}}, "run_times": {"this_property": ["Our DFT code, r²SCAN single point, 2 runs (80 atoms): 9 s (12 k-points) and 15 s (54 k-points) on 16 vCPUs.", "Our DFT code, r²SCAN single point with band energies, 3 runs (80 atoms): from 21 s (12 k-points, bands at 20 k-points) to 30 s (12 k-points, bands at 51 k-points) on 16 vCPUs (Intel Xeon), summing to 74 s.", "Our DFT code, HSE06 single point with band energies (80 atoms, 8 k-points, bands at 1 k-point): 1.9 min on 32 vCPUs (Intel Xeon).", "Our DFT code, r²SCAN DFPT Γ-point phonons, permittivity and Born charges with their ground state (80 atoms, 12 k-points, further k-points of its own for the field's response): 5.4 min on 16 vCPUs (Intel Xeon).", "pydefect, finite-size charge corrections, 12 runs: 2 to 3 s each on 4 vCPUs (AMD EPYC), summing to 25 s.", "Its runs, timed or not, include those on the perfect crystal, and the semilocal search for the defect's structures."]}}